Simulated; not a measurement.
{"formula": "Ca2Ir3Al9", "space_group": "Cmcm", "property": "vacancy", "of": {"defect": "Ca vacancy", "charge": 0}, "method": {"name": "r²SCAN supercell, relaxed in a fixed cell", "program": "dft", "known_error": "In 25 pure metals the vacancy's energy was 0.3 eV from the measured one on average and up to 1.1 eV off; no alloy or metallic compound was checked, and of magnetic compounds only two oxides, whose O vacancies were 0.3 and 0.9 eV too high."}, "notes": ["It is in a supercell of 84 atoms that repeats every 9.6 Å.", "In the compound the chemical potential of Ca is at most its element's, and wherever it is lower, the vacancy costs less by as much.", "The values leave out spin–orbit coupling."], "structure": {"cell": {"a": 12.945, "b": 7.586, "c": 9.606}, "sites": [["Ca", "8g", 0.161, 0.167, 0.25], ["Ir", "4a", 0, 0, 0], ["Ir", "8e", 0.3285, 0, 0], ["Al", "4c", 0, 0.8692, 0.25], ["Al", "8f", 0, 0.3345, 0.0438], ["Al", "8g", 0.1056, 0.5588, 0.25], ["Al", "16h", 0.1665, 0.1687, 0.5697]], "relaxed_in": "r²SCAN", "starting_structure": "a measured one from the Crystallography Open Database"}, "values": {"formation_energy_with_its_atom_put_in_its_element_eV": 2.47, "the_same_with_no_atom_moved_eV": 2.98, "element_as": "fcc Ca (space group Fm-3m)", "change_of_net_moment_muB": 0.0}, "ground_state": {"method": "r²SCAN", "program": "dft", "energy_above_hull_meV_per_atom": 0, "magnetic_order": "none"}, "notes_on_the_results": {"notes": ["Relaxing moves the nearest atoms: 11 Al by 0.09 to 0.28 Å inwards; 6 Ir by 0.02 Å outwards.", "A learned potential (PET-OMat) gave DFT its first guess, and found no other low minimum by pushing the atoms around this vacancy."]}, "run_times": {"this_property": ["The learned potential PET-OMat, relaxations of a supercell with a vacancy (83 atoms, 1 defect position): 34 s on 16 vCPUs (Intel Xeon).", "r²SCAN relaxation in a fixed cell, 2 runs (16 k-points, 4 steps): 28 s (84 atoms) and 32 s (83 atoms) on 16 vCPUs (AMD EPYC).", "r²SCAN single point, 6 runs: from 20 s (83 atoms, 16 k-points) to 3.4 min (83 atoms, 120 k-points) on 16 vCPUs, summing to 9.8 min.", "r²SCAN single point (28 atoms, 48 k-points): 25 s on 4 vCPUs (Intel Xeon).", "Together these used 3.1 vCPU-hours.", "Its runs, timed or not, include those on the perfect crystal, but not any shared ones behind its element's energy."]}}